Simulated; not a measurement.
{"formula": "Cu3Ag17", "space_group": "P1", "property": "plasma frequency and Fermi velocity", "method": {"name": "r²SCAN", "program": "The DFT code and BoltzTraP2 26.3.1", "known_error": "In our tests on 28 metals, its plasma frequencies missed the measured ones by 13% in the median and were mostly too high, most of all in the magnets Fe and FeSn, at 1.7 and 2.6 times the measured."}, "caution": "Some of these results are doubtful; see the notes after them.", "structure": {"cell": {"a": 6.389, "b": 7.528, "c": 7.584, "alpha": 84.71, "beta": 65.16, "gamma": 89.45}, "sites": [["Cu", "1a", 0, 0, 0], ["Cu", "1a", 0.0985, 0.0964, 0.6291], ["Cu", "1a", 0.4223, 0.9541, 0.7176], ["Ag", "1a", 0.0389, 0.553, 0.3168], ["Ag", "1a", 0.14, 0.658, 0.9115], ["Ag", "1a", 0.1889, 0.1979, 0.2264], ["Ag", "1a", 0.2398, 0.7617, 0.5139], ["Ag", "1a", 0.2879, 0.2844, 0.8212], ["Ag", "1a", 0.3345, 0.8584, 0.1022], ["Ag", "1a", 0.3902, 0.4001, 0.4219], ["Ag", "1a", 0.4911, 0.4996, 0.0157], ["Ag", "1a", 0.5375, 0.0523, 0.3255], ["Ag", "1a", 0.5859, 0.6067, 0.6173], ["Ag", "1a", 0.6536, 0.1468, 0.9192], ["Ag", "1a", 0.6931, 0.7099, 0.2068], ["Ag", "1a", 0.7421, 0.2433, 0.5293], ["Ag", "1a", 0.7898, 0.8115, 0.8073], ["Ag", "1a", 0.8449, 0.3455, 0.1201], ["Ag", "1a", 0.8881, 0.9055, 0.412], ["Ag", "1a", 0.9452, 0.4491, 0.7162]], "relaxed_in": "r²SCAN", "starting_structure": "a calculated one from the Open Quantum Materials Database"}, "values": {"plasma_frequency_eV": null, "rms_fermi_velocity_1e5_m_per_s": null, "resistivity_times_mean_free_path_1e-16_ohm_m2": null}, "ground_state": {"method": "r²SCAN", "program": "dft", "energy_above_hull_meV_per_atom": 54, "magnetic_order": "none"}, "notes_on_the_results": {"notes": ["The sums over the Fermi surface are at 300 K, without spin–orbit coupling. The plasma frequency is Drude's, unscreened. All electrons are taken to have one mean free path λ, which isn't calculated. Correlations that make electrons heavier are left out. The figures below failed a check, so they are only a guide, and aren't given as values.", "The plasma frequency is 8.09 eV at 16° from the normal to the ab plane, 7.97 at 2° from the normal to the ac plane and 7.76 at 16° from a, with a root mean square of 7.94. The root-mean-square velocity is 12.4 × 10⁵ m/s. On their own k-mesh, these sums have 0.26 states per eV and atom at the Fermi level.", "The resistivity times λ is 9.72 × 10⁻¹⁶ Ω m² at 19° from the normal to the ab plane, 10.1 at 12° from b and 10.5 at 16° from a, with a harmonic mean of 10.1.", "These figures aren't quite converged: between the two densest k-meshes that were used, the lowest, the middle and the highest plasma frequency differ by 0.34, 0.23 and 0.24 eV, and their root mean square by 3%.", "These figures fail our check of the slopes at some points, where the interpolated ones are about 7% too shallow."]}, "run_times": {"this_property": ["r²SCAN single point with band energies, 70 runs (20 atoms, 144 k-points): from 73 s (bands at 321 k-points) to 9.8 min (bands at 439 k-points) on 16 vCPUs, summing to 4.6 h.", "BoltzTraP2, band interpolation and Boltzmann transport, 4 runs (20 atoms, 9 bands): from 10 s (122 irreducible k-points) to 40 s (2,619 irreducible k-points) on 4 vCPUs, summing to 86 s.", "BoltzTraP2, band interpolation and Boltzmann transport, 2 runs (20 atoms, 9 bands): 4.1 min (7,684 irreducible k-points) and 14 min (15,810 irreducible k-points) on 32 vCPUs (AMD EPYC).", "Together these used 83 vCPU-hours."]}}